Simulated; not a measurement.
{"material": "amorphous SiO₂/largely crystalline HfO₂ with an oxide layer of 50% Sc and 50% Ta, at 10.9×10¹⁴ cations/cm²", "family": "thinner and thicker dipole layers between amorphous silica and largely crystalline hafnia", "design": {"dopant": "Ta", "codopant": "Sc", "share": 50, "cations": 12}, "added_cations_1e14_per_cm2": {"Sc": 5.44, "Ta": 5.44}, "method": "Learned potentials made this structure. NEP89 quenched the two films, and PET-MAD relaxed them, and then, with every mass set to 25 u, melted the middle of the stack at 5000 K, held it at 3200 K for 4.5 ps, cooled it to 1400 K in 9 ps and then to 100 K, and relaxed it. r²SCAN at 500 eV (PAW, Γ point, dipole correction) then relaxed it for up to 12 steps, towards 0.12 eV/Å. Atoms tagged 0 stayed where the potentials put them, and those tagged 2 moved as one body. The undoped stacks' and crystalline oxides' values were calculated beforehand in the DFT code, with the same PAW files. A threshold shift is the vacuum step of a blank, which is the same stack with a layer of HfO₂, less this stack's. The blank's layer has as many cations as this one. What HSE06 adds to the blank is taken from a blank with eight. No cell was tested for whether bonds still join the silica to the hafnia.", "check_against_measurements": "At this dose the method failed its check. With La, Al and Y, mean shifts from the blank were 0.37 V off, where predicting no shift gives 0.29, though the three came out in the measured order. From the stack with no layer, which wasn't the check's zero, they were 0.20 V off. The measured values were interpolated or scaled from other doses, and the other elements and quantities are unchecked at this one. Measured with Sc alone, in other stacks: −0.05 V for a whole film of its oxide, with fixed charge taken out (Adachi et al., ECS Transactions 11(4), 157, 2007). Measured with Ta alone, in other stacks: about +0.1 V from a cap of unknown dose (Sato et al., VLSI Symposium 2008).", "limits": "There is no silicon channel, gate metal or fixed charge, and the layer was put at the interface by hand. The potentials have no explicit long-range electrostatics. PET-MAD's energies favour large dipoles more than r²SCAN's do, so it probably exaggerates differences between layers. The slab's free faces can set its gap. The melt's height is fixed by an assumed volume for each oxide, which the added thickness mostly repeats.", "note": "This is one small glass. Its step scatters from glass to glass by 0.6 to 1.2 V, depending on the layer, so only the mean of many is a prediction. A state's shares are as the DFT code divides it among the atoms, and another division would give other shares.", "zero_of_the_shifts": "The blank only adds HfO₂ to HfO₂, which should shift nothing, yet its vacuum step lies 0.41 ± 0.05 V from that of the stack with no layer, for an unknown cause. So the zero of these shifts is unsure by about that much, and those from the blank were mostly more negative than the measured ones. This layer's mean shift is negative from the blank and positive from the stack with no layer, so the calculation doesn't show which way it moves a threshold.", "threshold_shift_of_all_cells_V": {"mean": -0.111, "standard_error": 0.075, "cells": 128, "mean_from_the_stack_with_no_layer": 0.299}, "r2SCAN": {"vacuum_step_hafnia_less_silica_eV": -1.828, "slab_gap_eV": 3.822, "highest_filled_state_shares": {"O": 0.95, "Si": 0.02, "Hf": 0.02, "Ta": 0.0, "Sc": 0.01}, "lowest_empty_state_shares": {"O": 0.38, "Si": 0.0, "Hf": 0.27, "Ta": 0.31, "Sc": 0.04}, "threshold_shift_V": 0.771, "largest_force_left_eV_per_angstrom": 0.108, "dopants": {"Sc": {"effective_coordination_number": 4.67, "oxygen_bond_angstrom": 2.046, "share_of_its_oxygens_on_Si": 0.24, "share_of_its_oxygens_on_Hf": 0.68}, "Ta": {"effective_coordination_number": 4.81, "oxygen_bond_angstrom": 1.93, "share_of_its_oxygens_on_Si": 0.14, "share_of_its_oxygens_on_Hf": 0.68}}, "Si_O_Si_bridges": 43, "oxygens_on_one_Si": 10, "O_O_bonds": 0}, "structure_from_the_learned_potentials": {"cell_angstrom": [10.5, 10.5, 31.0], "elements": "O Si O O Si O O O Si O O O Si Si O O Si O O Si Si Si O O O O O O O Si Si O O Si O Si Si O Si O O O O O O O Si O O Si O Si O Si O Si O O O Si O O O Si O O Si Si O O O O O O Hf O O Hf O Hf O Hf O O Hf O O O O O O Hf O O Hf Hf O O Hf O Hf O O O O O O Hf Hf Hf O Hf O Hf Hf O Hf O O O O Hf O O O Hf Hf O O Hf O O O Hf O O Hf O O O Hf O O O O O Ta O O O O Ta Ta O O O O Ta O Ta O Sc Sc O O O O Sc O O Sc O O Ta O Sc O Sc O O", "tags": "111010011110011110000000011011011100110100001000111110100110100100001011222122221211212122112121111122112111112221121122112212211222121112221221111111111111111111111111111111111111", "positions_angstrom": [[2.468, 5.892, 18.884], [8.354, 7.349, 12.29], [5.986, 6.174, 9.33], [5.727, 4.44, 7.543], [3.91, 7.867, 11.936], [9.86, 3.636, 6.143], [4.069, 10.345, 7.882], [7.788, 7.741, 10.79], [6.28, 2.112, 12.513], [6.844, 3.768, 9.813], [8.379, 5.754, 12.645], [3.89, 1.062, 5.539], [5.192, 7.603, 6.327], [3.803, 0.493, 11.85], [0.905, 4.822, 10.124], [3.148, 5.887, 9.414], [1.546, 6.179, 9.534], [2.062, 2.992, 5.892], [9.553, 6.292, 6.301], [6.739, 4.906, 8.7], [4.602, 10.347, 6.336], [10.162, 10.208, 6.769], [0.714, 2.523, 8.079], [4.682, 3.587, 5.455], [3.867, 2.398, 7.798], [2.609, 7.018, 12.354], [5.588, 9.031, 15.139], [0.279, 1.008, 5.972], [8.697, 1.987, 9.152], [8.5, 8.627, 9.602], [3.622, 2.554, 6.178], [1.113, 7.59, 10.291], [2.817, 1.141, 12.995], [9.505, 4.777, 13.305], [6.201, 0.14, 6.504], [4.479, 6.776, 9.171], [0.281, 8.632, 11.259], [0.524, 2.092, 10.492], [4.22, 1.172, 8.824], [3.558, 0.982, 10.305], [7.399, 4.626, 5.567], [4.439, 8.884, 5.629], [8.222, 4.952, 8.014], [5.248, 6.187, 5.532], [5.858, 1.43, 9.182], [1.017, 6.368, 8.008], [5.783, 4.693, 5.95], [9.318, 7.638, 8.637], [10.247, 3.909, 12.193], [0.964, 3.561, 11.172], [3.628, 9.44, 12.09], [6.08, 7.752, 14.204], [9.941, 7.747, 12.354], [8.778, 4.847, 6.467], [5.024, 7.448, 13.017], [7.301, 9.563, 7.007], [8.658, 9.953, 6.228], [7.097, 1.725, 13.901], [4.645, 2.35, 15.134], [10.303, 7.266, 7.392], [7.354, 1.838, 11.355], [10.142, 0.188, 8.323], [4.367, 7.405, 7.697], [7.205, 2.191, 9.775], [7.586, 9.566, 8.609], [0.325, 8.695, 6.738], [10.347, 1.604, 9.09], [0.586, 2.57, 6.464], [5.38, 3.407, 12.57], [6.732, 8.081, 6.604], [9.626, 9.447, 10.434], [4.422, 7.817, 10.404], [8.709, 9.369, 23.531], [5.209, 6.646, 23.73], [1.71, 8.12, 25.116], [6.903, 3.341, 17.108], [3.451, 1.724, 25.539], [10.456, 0.284, 24.009], [5.202, 4.117, 23.533], [10.456, 5.533, 24.016], [8.834, 5.023, 19.619], [5.211, 8.119, 25.12], [10.404, 8.154, 21.559], [3.014, 5.626, 21.8], [6.957, 0.282, 24.017], [10.454, 10.16, 17.287], [6.955, 1.722, 25.545], [7.141, 2.466, 21.582], [10.459, 9.415, 25.483], [1.707, 6.646, 23.728], [1.808, 0.842, 15.533], [8.532, 3.893, 21.352], [1.706, 1.396, 23.724], [4.877, 7.33, 20.701], [8.703, 2.869, 25.12], [1.54, 9.449, 21.317], [2.922, 9.677, 17.684], [3.012, 2.306, 17.761], [4.9, 2.683, 17.039], [0.236, 4.604, 17.322], [1.704, 2.868, 25.117], [6.962, 9.416, 25.493], [9.84, 7.624, 17.991], [5.319, 9.871, 19.494], [3.459, 6.976, 25.539], [7.868, 7.799, 20.608], [4.184, 7.518, 17.788], [5.443, 3.389, 21.616], [1.678, 0.744, 17.522], [1.904, 6.607, 14.174], [10.456, 1.721, 25.541], [3.457, 5.533, 24.015], [8.708, 6.646, 23.729], [2.226, 7.8, 17.923], [4.598, 5.961, 19.278], [8.706, 1.399, 23.727], [8.943, 3.646, 17.835], [1.539, 4.139, 20.184], [3.461, 9.418, 25.491], [10.46, 6.973, 25.544], [4.962, 4.14, 19.898], [8.229, 6.796, 18.908], [5.214, 9.366, 23.535], [5.207, 1.395, 23.731], [6.935, 5.037, 21.909], [8.71, 8.12, 25.117], [6.956, 5.531, 24.018], [10.311, 2.6, 21.491], [1.047, 9.786, 12.051], [3.456, 0.282, 24.014], [6.947, 4.164, 25.494], [1.713, 9.367, 23.53], [9.474, 2.256, 16.442], [5.203, 2.87, 25.119], [0.481, 2.246, 18.552], [10.395, 0.142, 21.9], [5.218, 9.156, 21.311], [8.698, 4.118, 23.536], [6.961, 6.972, 25.545], [1.704, 4.117, 23.534], [5.309, 9.259, 17.691], [10.449, 4.164, 25.49], [3.452, 4.167, 25.491], [7.993, 0.164, 15.687], [6.245, 6.47, 15.126], [8.844, 3.643, 14.264], [1.49, 10.466, 13.853], [2.341, 3.526, 11.964], [4.485, 4.642, 17.298], [1.315, 0.283, 19.797], [0.044, 5.432, 21.862], [8.92, 9.258, 16.738], [10.101, 1.341, 20.067], [7.456, 8.131, 13.387], [1.893, 7.878, 20.06], [5.277, 0.784, 12.514], [3.659, 2.457, 21.805], [8.777, 9.19, 21.443], [9.356, 8.078, 15.458], [1.531, 5.977, 20.815], [7.011, 10.031, 21.916], [3.604, 3.451, 13.497], [5.817, 0.509, 14.985], [5.435, 0.619, 16.946], [0.051, 5.678, 14.245], [1.899, 8.775, 14.408], [10.186, 0.802, 13.927], [1.875, 3.955, 18.202], [7.326, 8.677, 17.701], [8.97, 10.276, 19.883], [10.098, 6.307, 16.317], [3.037, 5.088, 14.429], [8.647, 2.501, 19.508], [8.88, 1.775, 14.798], [6.372, 6.265, 18.462], [6.333, 5.322, 16.656], [1.573, 6.943, 16.266], [1.868, 3.016, 21.837], [8.371, 5.535, 17.055], [3.443, 10.01, 21.81]]}, "structure_after_r2SCAN": {"cell_angstrom": [10.5, 10.5, 31.0], "elements": "O Si O O Si O O O Si O O O Si Si O O Si O O Si Si Si O O O O O O O Si Si O O Si O Si Si O Si O O O O O O O Si O O Si O Si O Si O Si O O O Si O O O Si O O Si Si O O O O O O Hf O O Hf O Hf O Hf O O Hf O O O O O O Hf O O Hf Hf O O Hf O Hf O O O O O O Hf Hf Hf O Hf O Hf Hf O Hf O O O O Hf O O O Hf Hf O O Hf O O O Hf O O Hf O O O Hf O O O O O Ta O O O O Ta Ta O O O O Ta O Ta O Sc Sc O O O O Sc O O Sc O O Ta O Sc O Sc O O", "tags": "111010011110011110000000011011011100110100001000111110100110100100001011222122221211212122112121111122112111112221121122112212211222121112221221111111111111111111111111111111111111", "positions_angstrom": [[2.31, 5.573, 18.78], [8.313, 7.29, 12.263], [5.983, 6.174, 9.332], [5.727, 4.44, 7.543], [3.856, 7.815, 11.907], [9.86, 3.636, 6.143], [4.069, 10.345, 7.882], [7.768, 7.691, 10.76], [6.224, 2.057, 12.504], [6.837, 3.768, 9.814], [8.303, 5.696, 12.637], [3.89, 1.062, 5.539], [5.192, 7.603, 6.327], [3.759, 0.437, 11.834], [0.926, 4.774, 10.078], [3.16, 5.865, 9.408], [1.556, 6.146, 9.519], [2.062, 2.992, 5.892], [9.553, 6.292, 6.301], [6.739, 4.906, 8.7], [4.602, 10.347, 6.336], [10.162, 10.208, 6.769], [0.714, 2.523, 8.079], [4.682, 3.587, 5.455], [3.867, 2.398, 7.798], [2.565, 6.951, 12.318], [5.463, 8.898, 15.063], [0.279, 1.008, 5.972], [8.699, 1.989, 9.17], [8.477, 8.606, 9.596], [3.622, 2.554, 6.178], [1.095, 7.544, 10.275], [2.773, 1.09, 12.975], [9.419, 4.66, 13.225], [6.201, 0.14, 6.504], [4.479, 6.776, 9.171], [0.243, 8.566, 11.227], [0.554, 2.038, 10.483], [4.22, 1.172, 8.824], [3.538, 0.946, 10.295], [7.399, 4.626, 5.567], [4.439, 8.884, 5.629], [8.222, 4.952, 8.014], [5.248, 6.187, 5.532], [5.852, 1.432, 9.19], [1.017, 6.368, 8.008], [5.783, 4.693, 5.95], [9.318, 7.638, 8.637], [10.138, 3.868, 12.05], [0.932, 3.527, 11.135], [3.59, 9.388, 12.136], [6.026, 7.66, 14.119], [9.906, 7.674, 12.322], [8.778, 4.847, 6.467], [4.996, 7.338, 12.926], [7.301, 9.563, 7.007], [8.658, 9.953, 6.228], [7.002, 1.641, 13.9], [4.545, 2.197, 15.124], [10.303, 7.266, 7.392], [7.33, 1.835, 11.365], [10.142, 0.188, 8.323], [4.367, 7.405, 7.697], [7.2, 2.192, 9.782], [7.586, 9.566, 8.609], [0.325, 8.695, 6.738], [10.347, 1.604, 9.09], [0.586, 2.57, 6.464], [5.319, 3.346, 12.594], [6.732, 8.081, 6.604], [9.591, 9.42, 10.441], [4.375, 7.84, 10.377], [8.468, 8.948, 23.396], [4.969, 6.225, 23.595], [1.47, 7.699, 24.981], [6.779, 3.12, 17.01], [3.211, 1.303, 25.405], [10.215, -0.138, 23.875], [4.962, 3.695, 23.398], [10.216, 5.111, 23.882], [8.607, 4.77, 19.502], [4.971, 7.698, 24.986], [10.125, 7.82, 21.406], [2.844, 5.24, 21.703], [6.717, -0.139, 23.882], [10.295, 9.972, 17.229], [6.714, 1.3, 25.41], [6.908, 2.129, 21.384], [10.219, 8.994, 25.348], [1.467, 6.224, 23.593], [1.702, 0.708, 15.494], [8.311, 3.556, 21.19], [1.465, 0.975, 23.589], [4.64, 6.976, 20.524], [8.463, 2.447, 24.986], [1.293, 9.095, 21.197], [2.767, 9.408, 17.601], [2.876, 2.067, 17.708], [4.769, 2.465, 17.041], [0.055, 4.391, 17.247], [1.463, 2.447, 24.982], [6.722, 8.994, 25.358], [9.662, 7.403, 17.877], [5.132, 9.528, 19.373], [3.218, 6.555, 25.405], [7.574, 7.513, 20.452], [4.023, 7.247, 17.661], [5.221, 3.053, 21.436], [1.56, 0.496, 17.455], [1.818, 6.488, 14.113], [10.215, 1.3, 25.406], [3.216, 5.112, 23.88], [8.468, 6.225, 23.594], [2.09, 7.532, 17.86], [4.445, 5.612, 19.064], [8.466, 0.978, 23.593], [8.745, 3.44, 17.72], [1.369, 3.793, 20.083], [3.221, 8.997, 25.356], [10.22, 6.552, 25.409], [4.804, 3.758, 19.665], [8.038, 6.551, 18.75], [4.974, 8.945, 23.4], [4.967, 0.974, 23.596], [6.7, 4.674, 21.768], [8.47, 7.698, 24.983], [6.716, 5.11, 23.883], [10.073, 2.248, 21.361], [1.05, 9.708, 11.988], [3.216, -0.139, 23.879], [6.706, 3.743, 25.36], [1.473, 8.946, 23.395], [9.384, 2.065, 16.353], [4.963, 2.449, 24.984], [0.351, 1.957, 18.476], [10.14, -0.208, 21.768], [4.994, 8.782, 21.164], [8.457, 3.697, 23.402], [6.72, 6.551, 25.41], [1.463, 3.696, 23.399], [5.142, 9.001, 17.539], [10.208, 3.743, 25.356], [3.212, 3.746, 25.356], [7.907, -0.023, 15.581], [6.222, 6.379, 15.031], [8.804, 3.486, 14.164], [1.45, 10.357, 13.792], [2.262, 3.502, 11.997], [4.363, 4.435, 17.131], [1.129, -0.022, 19.727], [-0.154, 5.061, 21.728], [8.788, 9.039, 16.647], [9.888, 1.017, 19.916], [7.399, 8.097, 13.333], [1.67, 7.524, 19.982], [5.243, 0.723, 12.461], [3.451, 2.102, 21.643], [8.521, 8.873, 21.292], [9.251, 7.886, 15.355], [1.364, 5.607, 20.712], [6.768, 9.711, 21.798], [3.538, 3.358, 13.504], [5.742, 0.38, 14.944], [5.301, 0.407, 16.894], [-0.011, 5.518, 14.16], [1.814, 8.661, 14.367], [10.128, 0.654, 13.822], [1.667, 3.665, 18.096], [7.16, 8.439, 17.554], [8.735, 9.972, 19.726], [9.965, 6.098, 16.204], [2.993, 5.015, 14.414], [8.476, 2.23, 19.354], [8.812, 1.602, 14.705], [6.207, 6.0, 18.275], [6.202, 5.092, 16.449], [1.427, 6.755, 16.184], [1.644, 2.594, 21.696], [8.218, 5.322, 16.906], [3.209, 9.616, 21.682]]}, "run_times": ["melt and quench of 2 cells with the learned potential PET-MAD, 64 runs (180 atoms): 2,666 to 7,675 s each on 4 vCPUs (AMD EPYC, Intel Xeon).", "r²SCAN relaxation, 128 runs (180 atoms): 144 to 955 s each on 16 vCPUs (AMD EPYC, Intel Xeon).", "HSE06 single point, 4 runs (180 atoms): 532 to 933 s each on 16 vCPUs (AMD EPYC)."]}